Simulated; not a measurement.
{"formula": "ZnGeAs2", "space_group": "I-42d", "property": "sound speeds, the Debye temperature, and rough estimates of the thermal conductivity", "method": {"name": "Christoffel's equation for sound, starting from the crystal as relaxed in MS2", "program": "VASP 6.6.1", "run_in": "MS2", "by_quantity": ["Debye temperature, longitudinal speed of sound, transverse speed of sound: MS2, from the elastic constants"], "in_general": "The elastic constants, from strained cells in the ground state's own method, give the speeds and the Debye temperature. Cahill's model gives the conductivity of a glass, and Slack's formula a rough one for the crystal, with no scattering calculated and the anharmonicity guessed from Poisson's ratio. In our test on 51 measured crystals, with r²SCAN's elastic constants, Slack's was typically off by a factor of 2.6, either way. The ground state's own program gives the stresses. Our own scripts fit the elastic constants to them, and apply the published formulas."}, "values": {"longitudinal_sound_speed_of_a_polycrystal_in_km/s": 4.9, "shear_sound_speed_of_a_polycrystal_in_km/s": 2.86, "Debye_mean_of_the_sound_speeds_in_km/s": 3.15, "highest_sound_speed_in_any_direction_in_km/s": 5.22, "lowest_sound_speed_in_any_direction_in_km/s": 2.35, "acoustic_impedance_of_a_polycrystal_in_MRayl": 26.5, "Debye_temperature_from_the_elastic_constants_in_K": 334, "least_lattice_thermal_conductivity_at_300_K_by_Cahill's_model_in_W/(m_K)": 0.69, "lattice_thermal_conductivity_at_300_K_by_Slack's_formula_in_W/(m_K)": 9.4}, "structure": {"cell": {"a": 5.637, "c": 11.127}, "sites": [["Zn", "4a", 0, 0, 0], ["Ge", "4b", 0, 0, 0.5], ["As", "8d", 0.2515, 0.25, 0.125]], "relaxed_in": "MS2", "starting_structure": "a measured one from the Crystallography Open Database"}, "notes_on_the_results": {"notes": ["Sound, from the elastic constants by VASP's MS2: in a polycrystal 4.90 km/s lengthwise and 2.86 in shear, from a bulk modulus of 71.1 GPa, a shear modulus of 44.2 GPa and a density of 5.41 g/cm³. Its acoustic impedance is 26.5 MRayl.", "The three waves' speeds in km/s are 4.54, 3.26 and 3.23 along a; 4.52, 3.26 and 3.26 along c. Over all directions they range from 2.35 to 5.22.", "Debye temperature: 334 K, from a mean speed of 3.15 km/s, which is over the single crystal's directions and weights the slowest waves most.", "Cahill's model gives 0.69 W/(m K) at 300 K for the conductivity that its lattice would have as a glass, which is roughly the least that it could have.", "Slack's formula gives 9.4 W/(m K) at 300 K, for 8 atoms in the primitive cell and a Grüneisen parameter of 1.46, which is only guessed from Poisson's ratio, 0.24. No scattering of phonons was calculated."]}, "run_times": {"this_calculation": ["The learned potential PET-OMat, finite-difference Hessian to precondition DFT's relaxation, 4 runs (8 atoms): 10 to 11 s each on 4 vCPUs (AMD EPYC), summing to 41 s.", "VASP, MS2 relaxation in a fixed cell for the elastic constants, 4 runs (8 atoms, 288 k-points): from 6.5 min (3 steps) to 17 min (4 steps) on 16 vCPUs, summing to 40 min.", "Together these used 11 vCPU-hours."]}}